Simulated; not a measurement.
{"formula": "ScCu4In", "space_group": "F-43m", "property": "electric field gradients and quadrupole couplings", "method": {"name": "r²SCAN", "program": "dft", "known_error": "In our tests on 74 crystals, 83 quadrupole couplings of various elements lay typically 10% from the measured ones, and within 25% four times in five, though small ones can be far off."}, "notes": ["The gradients are for atoms at rest. Vzz is the tensor's principal value of largest size. A coupling is the size of eQVzz/h, for the isotope's tabulated quadrupole moment Q (Stone, IAEA, INDC(NDS)-0833, 2021).", "Spin–orbit coupling is left out, which can move the gradients at and beside In. In our tests it moved some heavy elements' by next to nothing, and Bi's in Bi₂Se₃ by over half."], "values": {"sites": {"Sc": {"Vzz_1e21_V_per_m2": 0.0}, "Cu": {"Vzz_1e21_V_per_m2": -6.02, "asymmetry": 0.0, "Vzz_axis": "along ⟨111⟩", "isotope": "63Cu", "quadrupole_coupling_size_MHz": 32.0, "highest_NQR_line_MHz": 16.0}, "In": {"Vzz_1e21_V_per_m2": 0.0}}}, "structure": {"cell": {"a": 7.014}, "sites": [["Sc", "4a", 0, 0, 0], ["Cu", "16e", 0.6251, 0.6251, 0.6251], ["In", "4c", 0.25, 0.25, 0.25]], "relaxed_in": "r²SCAN", "starting_structure": "a calculated one from the Materials Project"}, "ground_state": {"method": "r²SCAN", "program": "dft", "energy_above_hull_meV_per_atom": 0, "magnetic_order": "none"}, "notes_on_the_results": {"notes": ["By Löwdin's projections, Cu's d orbitals hold 9.75 electrons, and dxy + dx²−y² − (dxz + dyz)/2 − dz² is −0.02, with z along the axis of Vzz. These counts move charge from anions to cations, so they compare only between sites with like neighbours, and to about 0.03 electron. A positive imbalance makes Vzz more positive, but uneven p orbitals, which aren't counted, often outweigh it."]}, "run_times": {"this_property": ["r²SCAN single point with electric field gradients, 2 runs (6 atoms): 8 s (13×13×13 k-mesh) and 14 s (17×17×17 k-mesh) on 4 vCPUs (AMD EPYC).", "r²SCAN single point (6 atoms, 1,024 k-points): 19 s on 4 vCPUs (AMD EPYC).", "Together these used 2.7 vCPU-minutes."]}}